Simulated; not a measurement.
{"formula": "SrPaBr6", "space_group": "C2/c", "property": "band gap", "method": {"name": "HSE06, without phonons or spin–orbit coupling", "program": "dft", "known_error": "We have no test on such magnets, and in our tests on four magnetic dioxides of actinides HSE06 missed the measured gap by 0.3 eV on average."}, "notes": ["Spin–orbit coupling, which is left out, splits a partly filled f shell, and may change this gap markedly.", "Coordinates of k are in the reciprocal axes of the conventional cell.", "The remaining notes are on the crystal's structure and ground state.", "Few compounds of Pa have been made, so a missing competing phase is likelier than usual.", "A partly filled 5f shell has several states in r²SCAN, and a calculation can end in one that is up to 0.1 eV per atom above the lowest, with another gap and another ranking of the magnetic orders.", "r²SCAN puts the filled 5f levels of protactinium too high and the empty ones too low, so the real gap may be much wider than r²SCAN's, as it was by 1.5 to 2 eV in our tests of three dioxides.", "r²SCAN+rVV10 can choose the wrong magnetic order, or give one to a crystal that really has none."], "caution": "The crystal's structure or ground state is in some doubt; see the notes after the results.", "structure": {"cell": {"a": 7.559, "b": 12.886, "c": 12.813, "beta": 101.65}, "sites": [["Sr", "4e", 0, 0.082, 0.25], ["Pa", "4e", 0, 0.417, 0.25], ["Br", "8f", 0.1068, 0.262, 0.1217], ["Br", "8f", 0.1138, 0.4265, 0.6265], ["Br", "8f", 0.1503, 0.0824, 0.6212]], "relaxed_in": "r²SCAN+rVV10", "starting_structure": "a guess, made by putting other elements into another crystal's structure, and relaxing or resizing it with learned potentials"}, "values": {"band_gap_eV": 3.34, "gap_type": "direct", "valence_top_at": "zone-boundary point k = (0.5, 0.5, 0)", "conduction_bottom_at": "zone-boundary point k = (0.5, 0.5, 0)", "least_direct_gap_eV": 3.34, "band_gap_with_spin_orbit_eV": null}, "ground_state": {"method": "r²SCAN+rVV10", "program": "dft", "energy_above_hull_meV_per_atom": 29, "band_gap_eV": 1.25, "band_gap_with_spin_orbit_eV": 1.02, "magnetic_order": "ferromagnetic", "kind_of_order_is_decided_in_this_method": false}, "notes_on_the_results": {"notes": ["Both edges belong to the majority spin.", "The valence bands are as high at the zone-boundary point k = (0, 1, 0), to within 0.01 eV.", "The conduction bands are as low at a point near k = (0.57, 0, 0), to within 0.01 eV.", "HSE06 with spin–orbit coupling isn't set up here for magnets. The change that the coupling makes in r²SCAN+rVV10 would leave a gap of 3.11 eV, but what it does to this partly filled shell there needn't hold in HSE06.", "The remaining notes are on the crystal's structure and ground state.", "The ground state's moments on protactinium are the spins alone, without the orbital moments that spin–orbit coupling brings. The real moments on protactinium, and their order, may be quite different, or they may vanish.", "The magnetic order is undecided, since the lowest states are too close to rank with confidence."]}, "run_times": {"this_property": ["HSE06 single point with band energies (16 atoms, 12 k-points, bands at 7 k-points, spin-polarised): 19 min on 16 vCPUs (Intel Xeon).", "HSE06 single point with band energies (16 atoms, 12 k-points, bands at 7 k-points, spin-polarised): 8.1 min on 32 vCPUs (Intel Xeon).", "PBEsol+U single point, 2 runs (16 atoms, 9 k-points, spin-polarised): 28 to 54 s each on 4 vCPUs (Intel Xeon).", "PBEsol+U search for the lowest filling of the orbitals (16 atoms, 9 k-points, spin-polarised, light settings): 51 s on 4 vCPUs (Intel Xeon).", "Together these used 9.5 vCPU-hours."]}}